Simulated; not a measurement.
{"formula": "Ag2CuAsO4", "space_group": "P1", "property": "point defect", "of": {"defect": "Si on As's site"}, "method": {"name": "r²SCAN supercell at one k-point, searched from several starting structures in PBEsol, corrected for its size, and set against HSE06's band edges", "program": "VASP 6.6.1, with our DFT code for the band edges and the permittivity, and pydefect 0.10.1 for the correction", "known_error": "Twenty-four acceptors' levels were 0.26 eV from measured ones on average, and mostly too deep; formation energies were 0.5 eV off for Schottky and Frenkel pairs, nearly all in halides, and a like calculation of neutral oxygen vacancies was 0.8 eV off."}, "notes": ["Charges from +1 to −1 were calculated, in a supercell of 64 atoms whose images lie 10.1 Å apart. There, at one mean-value k-point, away from Γ, VASP relaxed eight defect structures with PBEsol, and then, with r²SCAN, the best at each charge that the defect held. A relaxation stops, often at its first step in the second functional, once it is predicted to gain under 4 meV more in the first or 8 meV in the second, and that gain is counted. One that runs out of steps may have up to 50 meV left. The size correction (after Kumagai and Oba) uses a static permittivity of 10.7 to 12.7 by axis.", "Only the nearest neighbours are listed, so longer bonds may be left out.", "The remaining notes are on the crystal's structure and ground state.", "r²SCAN binds monovalent Cu in oxides too weakly against divalent Cu and the metal, by about 0.1 eV for each Cu atom in our test against measurement. So it makes Cu₂O unstable against CuO and Cu, though the real one is stable.", "r²SCAN puts Cu's and Ag's filled d levels too high, so such a compound's gap is typically 0.8 to 1.5 eV too narrow, and can close."], "caution": "Some of these results are doubtful; see the notes after them.", "structure": {"cell": {"a": 4.998, "b": 5.058, "c": 5.294, "alpha": 63.7, "beta": 64.95, "gamma": 85.22}, "sites": [["Ag", "1a", 0, 0, 0], ["Ag", "1a", 0.1661, 0.7502, 0.5344], ["Cu", "1a", 0.3814, 0.6061, 0.9755], ["As", "1a", 0.7407, 0.3126, 0.4837], ["O", "1a", 0.0924, 0.2628, 0.2618], ["O", "1a", 0.5272, 0.9908, 0.6308], ["O", "1a", 0.6147, 0.5976, 0.2576], ["O", "1a", 0.753, 0.3794, 0.7667]], "relaxed_in": "r²SCAN", "starting_structure": "a calculated one from the Alexandria database"}, "values": {"host_band_gap_eV": 1.1, "stable_charges": [0, -1], "further_charges_may_be_stable": true, "transition_levels": [{"charges": "0/-1", "above_valence_band_eV": null, "below_conduction_band_eV": null}], "formation_energy_with_fermi_level_at_valence_band_top_eV": {"0": null, "-1": 2.06}, "formation_energy_with_fermi_level_in_mid_gap_eV": null, "growth_for_these_energies": {"favours_the_defect": "most", "chemical_potentials_from_elements_at_0_K_eV": {"Si": -6.86, "As": -1.66}, "in_equilibrium_with": ["the phases into which the crystal would decompose, in its place", "elemental Ag", "O₂ gas at 1000 K and 1 bar", "solid Ag₃AsO₄ (structure by analogy)", "solid SiO₂ from the Materials Project"]}, "unpaired_electrons": {"0": 1, "-1": 0}}, "ground_state": {"method": "r²SCAN", "program": "our DFT code", "energy_above_hull_meV_per_atom": 71, "magnetic_order": "none"}, "notes_on_the_results": {"notes": ["Aligned by the mean electrostatic potential, HSE06's valence-band top lies 0.74 eV below r²SCAN's, and its conduction-band bottom 0.04 eV above r²SCAN's, whose gap is 0.31 eV with the supercell's settings. Unless it is said below, a deep level stays put while those edges move, so its depth changes by that edge's shift.", "It isn't clear whether one of its orbitals shifts with a band edge from r²SCAN to HSE06, which leaves its acceptor level (between 0.25 and 0.99 eV above the valence-band top) and its formation energy unsettled.", "At a charge of −1, it has 4 O at 1.63 to 1.66 Å, where As had 4 O at 1.69 to 1.72 Å. At a charge of 0, with one unpaired electron and 68% of the atoms' spin on four Cu, it has 4 O at 1.63 to 1.66 Å, where As had 4 O at 1.69 to 1.72 Å.", "These energies put the crystal 71 meV per atom above its competing phases of other formulas, so it is taken as level with them, which narrows the chemical potentials' range or fixes them.", "These numbers aren't settled, and are only for information. With the Fermi level at the valence-band top, the formation energy came out at 1.06 eV at a charge of 0. Counted from the valence-band top, the runs put the level (0/−1) at 0.99 eV. In mid-gap the formation energy came out at 1.06 eV.", "O₂ is taken as no richer than at 1000 K and 1 bar, and all else is at 0 K. No growth is in equilibrium with so unstable a crystal. Its own atoms' chemical potentials are on average 0.07 eV higher than those that are used, and one element's may be many times that, which would shift the formation energies, but not the levels."]}, "run_times": {"this_property": ["Our DFT code, r²SCAN single point (8 atoms, 100 k-points): 7 s on 4 vCPUs (Intel Xeon 6975P-C).", "Our DFT code, HSE06 single point with band energies (8 atoms, 150 k-points, bands at 2 k-points): 2.1 min on 16 vCPUs (AMD EPYC).", "Our DFT code, r²SCAN single point with band energies (8 atoms, 180 k-points, bands at 4 k-points): 24 s on 4 vCPUs (Intel Xeon 6975P-C).", "Our DFT code, r²SCAN DFPT Γ-point phonons, permittivity and Born charges with their ground state (8 atoms, 216 k-points, further k-points of its own for the field's response): 1.9 min on 16 vCPUs (AMD EPYC).", "pydefect, finite-size charge corrections, 7 runs: 2 to 3 s each on 4 vCPUs (AMD EPYC), summing to 15 s.", "Its runs, timed or not, include those on the perfect crystal, and any on an element, but not those behind its hull of competing phases."]}}